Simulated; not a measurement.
{"material": "amorphous Ga₀.₉Ca₀.₁O₁.₄₅ on GaN", "family": "amorphous insulators on GaN and silicon carbide", "design": {"channel": "GaN", "host": "Ga", "guest": "Ca", "share": 0.1, "nitrogen": 0}, "what": "one cell of amorphous Ga₀.₉Ca₀.₁O₁.₄₅", "formula": "Ca5Ga44O71", "method": "Quenched from the melt with the learned potential PET-MAD, which also gave the vibrations, and relaxed with its cell in r²SCAN (our DFT code). The gap with vibrations is from one snapshot, so its difference from the gap at rest is noisy. A gap is at Γ. It passes over one filled level for every 20 anions, and up to as many empty ones that are spread over fewer than ten atoms. The optical permittivity is from r²SCAN in VASP.", "check_against_measurements": {"summary": "Barriers for holes were compared with 18 photoemission values from three groups, mostly of simple oxides on GaN. A change of insulator within one group's values was 0.63 eV off, against 1.03 eV for predicting no change, but among the metal oxides alone it was hardly better than predicting no change. Barriers for electrons failed the same check (1.6 eV off, no better than no change), and oxynitrides, the interface's own dipole and the other properties are unchecked.", "properties": {"barrier for holes": {"bar": "missed, with an error in a change of 0.63 eV, where 0.5 was allowed and predicting no change gives 1.03", "least_change_taken_as_resolved": "0.65 eV"}}, "failed": {"barrier for electrons": "an error in a change of 1.63 eV, against a bar of 0.50 and 1.60 for predicting no change"}}, "known_limit": "Against 12 measured cases on GaN and SiC, ten of this method's conduction edges were within about 0.8 eV, as often high as low. MgO's was about 3 eV too low, and that of an oxide of Al and Ti 1.5 eV too high. So a change in the barrier for electrons between insulators was no better than predicting none.", "caveats": ["By our own rule, a cell is partly crystallised if its cations' strongest Bragg peak is over half a perfect crystal's. Glassy ones have 0.15 to 0.4 of it, and some lie between.", "The hybrid's gaps of these glasses can miss those of real films by about 2 eV either way. Silica's is 9.9 eV against a measured 8.9 (Afanas'ev and Stesmans, 2000), and MgO's barriers on GaN are 2.3 eV for holes and 0.1 for electrons, against a measured 1.2 and 2.8 (Supardan and colleagues, 2019)."], "quench_ps": 15.0, "partly_crystallised": false, "density_g_cm3": 4.751, "optical_permittivity_zz": 3.35, "gap_ev": {"r2scan": 2.729, "hse06": 3.851, "dielectric_dependent_pbe0": 5.066, "dielectric_dependent_pbe0_with_vibrations": 4.806}, "cations": {"Ca": {"anions_around": 6.0, "median_bond_angstrom": 2.405}, "Ga": {"anions_around": 4.432, "median_bond_angstrom": 1.88}}, "largest_force_left_ev_angstrom": 0.025, "structure_from_learned_potential": {"lattice_angstrom": [[11.549, 0.0, 0.0], [0.0, 11.549, 0.0], [0.0, 0.0, 11.549]], "sites_fractional": [["Ga", 0.7457, 0.7889, 0.4331], ["Ga", 0.0691, 0.4649, 0.3628], ["Ga", 0.8762, 0.4521, 0.9623], ["Ca", 0.3465, 0.0497, 0.711], ["Ga", 0.8011, 0.6823, 0.672], ["O", 0.3419, 0.4492, 0.7914], ["O", 0.3281, 0.1911, 0.3019], ["O", 0.0508, 0.1057, 0.9421], ["O", 0.1762, 0.1347, 0.6908], ["Ga", 0.9465, 0.3008, 0.189], ["O", 0.6756, 0.3531, 0.1834], ["Ga", 0.7193, 0.2656, 0.3116], ["O", 0.5649, 0.44, 0.6252], ["O", 0.9532, 0.9086, 0.9894], ["Ga", 0.5187, 0.6468, 0.2608], ["Ga", 0.2506, 0.543, 0.1687], ["O", 0.7815, 0.8961, 0.3017], ["Ga", 0.1026, 0.6385, 0.9431], ["O", 0.8688, 0.195, 0.2857], ["Ga", 0.8843, 0.9703, 0.6036], ["O", 0.2745, 0.1129, 0.0857], ["O", 0.2558, 0.8854, 0.6307], ["O", 0.431, 0.0154, 0.3261], ["O", 0.5069, 0.9233, 0.6978], ["O", 0.2908, 0.9727, 0.8872], ["O", 0.0541, 0.384, 0.6391], ["Ga", 0.6659, 0.4306, 0.7693], ["O", 0.8741, 0.6889, 0.3845], ["Ga", 0.7096, 0.6857, 0.9112], ["O", 0.5217, 0.0056, 0.0345], ["O", 0.6263, 0.1421, 0.2809], ["O", 0.2206, 0.906, 0.1969], ["Ga", 0.2071, 0.4298, 0.8872], ["O", 0.834, 0.8252, 0.5701], ["O", 0.9421, 0.7506, 0.169], ["O", 0.6964, 0.5919, 0.7612], ["O", 0.1983, 0.0185, 0.4051], ["O", 0.3594, 0.8067, 0.3947], ["Ga", 0.2188, 0.2919, 0.2635], ["Ga", 0.8433, 0.0339, 0.2514], ["O", 0.316, 0.4446, 0.5247], ["O", 0.3904, 0.7862, 0.0461], ["Ga", 0.0449, 0.8638, 0.1229], ["Ga", 0.9567, 0.5888, 0.1775], ["Ga", 0.0481, 0.9644, 0.3845], ["Ga", 0.1638, 0.2137, 0.0079], ["Ca", 0.653, 0.1683, 0.0608], ["Ca", 0.4399, 0.5888, 0.9541], ["Ga", 0.7771, 0.7588, 0.1983], ["O", 0.0668, 0.5624, 0.4801], ["O", 0.939, 0.1894, 0.7175], ["O", 0.3111, 0.423, 0.2578], ["O", 0.0884, 0.8216, 0.4506], ["Ga", 0.6063, 0.2976, 0.5482], ["O", 0.4573, 0.6534, 0.6486], ["O", 0.7938, 0.5871, 0.1868], ["Ga", 0.402, 0.4344, 0.3964], ["Ga", 0.2832, 0.0446, 0.255], ["O", 0.8016, 0.061, 0.1051], ["O", 0.0947, 0.7663, 0.8273], ["O", 0.438, 0.1642, 0.8571], ["O", 0.119, 0.3183, 0.3835], ["Ga", 0.7793, 0.1663, 0.7469], ["Ga", 0.6025, 0.9977, 0.5933], ["O", 0.2136, 0.627, 0.6388], ["Ga", 0.4244, 0.3202, 0.8695], ["Ga", 0.3854, 0.0673, 0.9776], ["O", 0.1056, 0.2735, 0.1497], ["O", 0.7474, 0.0437, 0.6448], ["O", 0.5124, 0.5551, 0.3994], ["O", 0.7306, 0.338, 0.4514], ["Ga", 0.3345, 0.7981, 0.2072], ["O", 0.707, 0.6493, 0.5377], ["Ga", 0.5659, 0.5829, 0.5542], ["O", 0.3307, 0.7423, 0.8243], ["Ga", 0.8964, 0.0625, 0.9814], ["Ga", 0.4894, 0.1593, 0.3663], ["O", 0.9325, 0.4381, 0.2771], ["Ga", 0.4774, 0.7787, 0.7532], ["Ga", 0.2109, 0.7627, 0.7161], ["O", 0.8495, 0.4079, 0.8125], ["O", 0.2959, 0.3198, 0.9726], ["Ga", 0.9881, 0.7024, 0.4872], ["O", 0.1503, 0.7664, 0.039], ["Ga", 0.985, 0.3363, 0.7711], ["Ca", 0.7674, 0.5255, 0.3776], ["O", 0.7759, 0.1192, 0.8945], ["Ga", 0.9554, 0.8419, 0.8453], ["O", 0.6943, 0.7821, 0.0572], ["Ga", 0.5455, 0.8487, 0.0517], ["O", 0.7367, 0.536, 0.9735], ["O", 0.3496, 0.6448, 0.2342], ["O", 0.09, 0.3184, 0.8924], ["O", 0.1086, 0.5631, 0.2359], ["Ga", 0.2715, 0.8322, 0.9514], ["O", 0.6811, 0.2791, 0.6994], ["O", 0.8218, 0.7621, 0.8196], ["Ga", 0.5005, 0.8826, 0.3677], ["O", 0.5374, 0.1342, 0.5365], ["O", 0.5012, 0.3122, 0.4147], ["O", 0.9593, 0.0455, 0.4872], ["O", 0.0023, 0.9821, 0.2333], ["Ga", 0.0606, 0.0923, 0.7814], ["O", 0.9821, 0.5609, 0.018], ["O", 0.1029, 0.5344, 0.8183], ["Ca", 0.078, 0.2119, 0.5406], ["O", 0.9733, 0.9604, 0.7394], ["O", 0.9566, 0.6516, 0.642], ["Ga", 0.6798, 0.4945, 0.1172], ["O", 0.6629, 0.7045, 0.3136], ["O", 0.6127, 0.8857, 0.4769], ["O", 0.8772, 0.322, 0.0502], ["Ga", 0.3432, 0.5303, 0.65], ["O", 0.5399, 0.5675, 0.1242], ["Ga", 0.2437, 0.8741, 0.4748], ["Ga", 0.076, 0.5394, 0.6481], ["O", 0.2391, 0.5505, 0.0072], ["O", 0.5581, 0.7441, 0.8886], ["O", 0.5019, 0.8165, 0.2206], ["O", 0.5566, 0.4047, 0.8907]]}, "structure_after_r2scan": {"lattice_angstrom": [[11.245, -0.175, -0.271], [-0.175, 11.919, 0.291], [-0.271, 0.291, 11.5]], "sites_fractional": [["Ga", 0.7411, 0.7964, 0.4398], ["Ga", 0.067, 0.4602, 0.3637], ["Ga", 0.8675, 0.4513, 0.9641], ["Ca", 0.3502, 0.048, 0.6965], ["Ga", 0.8043, 0.6904, 0.682], ["O", 0.3461, 0.4579, 0.799], ["O", 0.326, 0.1866, 0.3043], ["O", 0.0522, 0.1146, 0.9398], ["O", 0.1756, 0.1363, 0.6849], ["Ga", 0.945, 0.2923, 0.1821], ["O", 0.6743, 0.3413, 0.1807], ["Ga", 0.7265, 0.2662, 0.319], ["O", 0.5805, 0.4519, 0.6256], ["O", 0.9614, 0.9144, 0.9932], ["Ga", 0.5199, 0.6473, 0.2646], ["Ga", 0.2513, 0.5425, 0.179], ["O", 0.7636, 0.903, 0.2931], ["Ga", 0.101, 0.6361, 0.9435], ["O", 0.8716, 0.1917, 0.2894], ["Ga", 0.8789, 0.9727, 0.6037], ["O", 0.2793, 0.1093, 0.0781], ["O", 0.2695, 0.8778, 0.6221], ["O", 0.4466, 0.0263, 0.2798], ["O", 0.519, 0.9128, 0.7103], ["O", 0.2781, 0.9691, 0.8781], ["O", 0.0462, 0.3882, 0.6481], ["Ga", 0.6718, 0.4321, 0.7703], ["O", 0.8748, 0.7255, 0.3866], ["Ga", 0.7143, 0.682, 0.9213], ["O", 0.5253, 0.9966, 0.0147], ["O", 0.6367, 0.1448, 0.3568], ["O", 0.2161, 0.9029, 0.1822], ["Ga", 0.2088, 0.4349, 0.8952], ["O", 0.82, 0.8326, 0.5873], ["O", 0.9468, 0.7459, 0.1687], ["O", 0.7016, 0.5935, 0.7718], ["O", 0.2097, 0.0099, 0.3892], ["O", 0.3696, 0.8192, 0.3739], ["Ga", 0.2183, 0.2899, 0.2749], ["Ga", 0.8413, 0.0352, 0.2488], ["O", 0.3088, 0.4524, 0.5308], ["O", 0.3861, 0.7848, 0.0366], ["Ga", 0.0536, 0.8613, 0.1292], ["Ga", 0.9574, 0.5875, 0.1733], ["Ga", 0.0523, 0.961, 0.3883], ["Ga", 0.1682, 0.2165, 0.0113], ["Ca", 0.6771, 0.2076, 0.0188], ["Ca", 0.4312, 0.6003, 0.9672], ["Ga", 0.7836, 0.7594, 0.2107], ["O", 0.0135, 0.5464, 0.4732], ["O", 0.9368, 0.1927, 0.7143], ["O", 0.3128, 0.4212, 0.2671], ["O", 0.102, 0.818, 0.4485], ["Ga", 0.6226, 0.328, 0.5425], ["O", 0.4551, 0.6541, 0.6463], ["O", 0.796, 0.5851, 0.2062], ["Ga", 0.4013, 0.4307, 0.412], ["Ga", 0.2857, 0.0454, 0.2379], ["O", 0.8061, 0.0801, 0.1001], ["O", 0.1009, 0.774, 0.8222], ["O", 0.4231, 0.1666, 0.8516], ["O", 0.1245, 0.3219, 0.3933], ["Ga", 0.7722, 0.1581, 0.7304], ["Ga", 0.5886, 0.983, 0.5848], ["O", 0.1999, 0.6283, 0.6246], ["Ga", 0.4231, 0.3172, 0.8692], ["Ga", 0.383, 0.0579, 0.9682], ["O", 0.1072, 0.2628, 0.1532], ["O", 0.7389, 0.0485, 0.6243], ["O", 0.5114, 0.5515, 0.4056], ["O", 0.7431, 0.3603, 0.4429], ["Ga", 0.3359, 0.7997, 0.1966], ["O", 0.7124, 0.6537, 0.5433], ["Ga", 0.565, 0.5932, 0.5555], ["O", 0.3271, 0.7345, 0.8184], ["Ga", 0.8974, 0.0591, 0.9794], ["Ga", 0.477, 0.1516, 0.3853], ["O", 0.9398, 0.4265, 0.2576], ["Ga", 0.4768, 0.7719, 0.7528], ["Ga", 0.2054, 0.759, 0.7029], ["O", 0.8433, 0.4108, 0.812], ["O", 0.3018, 0.3224, 0.9768], ["Ga", 0.9999, 0.7019, 0.4833], ["O", 0.1456, 0.7573, 0.0356], ["Ga", 0.9757, 0.3311, 0.7776], ["Ca", 0.7919, 0.5437, 0.4013], ["O", 0.7768, 0.1137, 0.8809], ["Ga", 0.9636, 0.8483, 0.8529], ["O", 0.7015, 0.7773, 0.0606], ["Ga", 0.5511, 0.8471, 0.0434], ["O", 0.7327, 0.5331, 0.989], ["O", 0.3506, 0.6498, 0.2344], ["O", 0.0855, 0.3272, 0.9018], ["O", 0.1121, 0.5694, 0.2477], ["Ga", 0.2609, 0.8267, 0.9354], ["O", 0.6804, 0.276, 0.6874], ["O", 0.8349, 0.755, 0.8328], ["Ga", 0.5144, 0.9003, 0.3388], ["O", 0.4683, 0.0748, 0.5322], ["O", 0.4888, 0.303, 0.4459], ["O", 0.9671, 0.0376, 0.4887], ["O", 0.997, 0.9747, 0.2363], ["Ga", 0.0657, 0.0938, 0.7829], ["O", 0.978, 0.5577, 0.0176], ["O", 0.1062, 0.5421, 0.82], ["Ca", 0.0604, 0.2195, 0.5456], ["O", 0.9679, 0.9687, 0.7462], ["O", 0.9598, 0.6602, 0.6401], ["Ga", 0.6795, 0.4902, 0.1364], ["O", 0.6652, 0.7024, 0.321], ["O", 0.6065, 0.8805, 0.471], ["O", 0.8669, 0.3145, 0.0406], ["Ga", 0.3344, 0.5375, 0.6527], ["O", 0.5384, 0.5614, 0.137], ["Ga", 0.2633, 0.8751, 0.4646], ["Ga", 0.0612, 0.5384, 0.6533], ["O", 0.2359, 0.5448, 0.0167], ["O", 0.5598, 0.734, 0.892], ["O", 0.5103, 0.8162, 0.208], ["O", 0.5777, 0.369, 0.8891]]}, "run_times": ["r²SCAN and HSE06 on the channel's crystal in our DFT code (4 atoms): 11 s on 16 vCPUs (Intel Xeon).", "melt, quench and vibrations of the glass with PET-MAD, 6 runs (120 atoms): 2,187 to 2,687 s each on 4 vCPUs (AMD EPYC).", "r²SCAN relaxation of the glass in our DFT code, 6 runs (120 atoms): 238 to 759 s each on 16 vCPUs (AMD EPYC, Intel Xeon).", "levels of the glass in our DFT code, once with HSE06 and twice with dielectric-dependent PBE0, 6 runs (120 atoms): 521 to 837 s each on 16 vCPUs (AMD EPYC, Intel Xeon).", "melt and quench of the insulator on the channel with PET-MAD, 10 runs (302 atoms): 956 to 1,864 s each on 16 vCPUs (AMD EPYC, Intel Xeon).", "r²SCAN relaxation of the stack in our DFT code, 10 runs (392 atoms): 348 to 717 s each on 16 vCPUs (AMD EPYC, Intel Xeon)."]}